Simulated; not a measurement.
{"formula": "Sc4Cu3Au2", "space_group": "C2/m", "property": "electric field gradients and quadrupole couplings", "method": {"name": "r²SCAN", "program": "dft", "known_error": "These runs use's own PAW data, which differ from the ground state's."}, "notes": ["The gradients are for atoms at rest. Vzz is the tensor's principal value of largest size. A coupling is the size of eQVzz/h, for the isotope's tabulated quadrupole moment Q (Stone, IAEA, INDC(NDS)-0833, 2021). A site's number counts its element's sites in the structure's order.", "Spin–orbit coupling is left out, which can move the gradients at and beside Au. In our tests it moved some heavy elements' by next to nothing, and Bi's in Bi₂Se₃ by over half."], "values": {"sites": {"Sc1": {"Vzz_1e21_V_per_m2": 2.27, "asymmetry": 0.37, "isotope": "45Sc", "quadrupole_coupling_size_MHz": 12.1, "highest_NQR_line_MHz": 2.55}, "Sc2": {"Vzz_1e21_V_per_m2": 2.93, "asymmetry": 0.54, "isotope": "45Sc", "quadrupole_coupling_size_MHz": 15.6, "highest_NQR_line_MHz": 3.24}, "Cu1": {"Vzz_1e21_V_per_m2": -2.24, "asymmetry": 0.61, "isotope": "63Cu", "quadrupole_coupling_size_MHz": 11.9, "highest_NQR_line_MHz": 6.33}, "Cu2": {"Vzz_1e21_V_per_m2": 1.14, "asymmetry": 0.63, "isotope": "63Cu", "quadrupole_coupling_size_MHz": 6.06, "highest_NQR_line_MHz": 3.22}, "Au": {"Vzz_1e21_V_per_m2": 9.27, "asymmetry": 0.33, "Vzz_axis": "at 48° to its shortest bond (to Cu)", "isotope": "197Au", "quadrupole_coupling_size_MHz": 123, "highest_NQR_line_MHz": 62.4}}}, "structure": {"cell": {"a": 8.879, "b": 4.484, "c": 8.081, "beta": 101.73}, "sites": [["Sc", "4i", 0.0694, 0, 0.3433], ["Sc", "4i", 0.3555, 0, 0.1043], ["Cu", "2a", 0, 0, 0], ["Cu", "4i", 0.3681, 0, 0.4429], ["Au", "4i", 0.259, 0, 0.7393]], "relaxed_in": "r²SCAN", "starting_structure": "a calculated one from the Alexandria database"}, "ground_state": {"method": "r²SCAN", "program": "dft", "energy_above_hull_meV_per_atom": 86, "magnetic_order": "none"}, "notes_on_the_results": {"notes": ["By Löwdin's projections in the DFT code, Au's d orbitals hold 9.58 electrons, and dxy + dx²−y² − (dxz + dyz)/2 − dz² is 0.00, with z along the axis of Vzz. These counts move charge from anions to cations, so they compare only between sites with like neighbours, and to about 0.03 electron. A positive imbalance makes Vzz more positive, but uneven p orbitals, which aren't counted, often outweigh it.", "The gradient at Au is less sure than the known error says. Those of linear gold(I) were 11 to 38% too small, and those of square-planar gold(III) up to 1.9 mm/s off, most of all where the measured one is near zero.", "At Sc1, Sc2, Cu1 and Cu2, a coarser mesh of k-points may change the gradient by up to a quarter, or by 0.04 × 10²¹ V/m² where it is small."]}, "run_times": {"this_property": ["r²SCAN single point with electric field gradients (9 atoms, 2,916 k-points): 66 s on 16 vCPUs (Intel Xeon).", "r²SCAN single point with electric field gradients on a coarser k-mesh as a check (9 atoms, 1,176 k-points): 3.2 min on 4 vCPUs (Intel Xeon).", "r²SCAN single point (9 atoms, 576 k-points): 20 s on 16 vCPUs (Intel Xeon).", "Together these used 36 vCPU-minutes."]}}